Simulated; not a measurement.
{"material": "amorphous SiO₂/largely crystalline HfO₂ with an oxide layer of 75% Ta and 25% Mo", "family": "dipole layers between amorphous silica and largely crystalline hafnia", "design": {"dopant": "Mo", "codopant": "Ta", "share": 75}, "added_cations_1e14_per_cm2": {"Mo": 1.81, "Ta": 5.44}, "method": "Learned potentials made this structure. NEP89 quenched the two films, and PET-MAD relaxed them, and then, with every mass set to 25 u, melted the middle of the stack at 5000 K, held it at 3200 K for 4.5 ps, cooled it to 1400 K in 9 ps and then to 100 K, and relaxed it. r²SCAN at 500 eV (PAW, Γ point, dipole correction) then relaxed it for up to 12 steps, towards 0.12 eV/Å. Atoms tagged 0 stayed where the potentials put them, and those tagged 2 moved as one body. The undoped stacks' and crystalline oxides' values were calculated beforehand in the DFT code, with the same PAW files. A threshold shift is the vacuum step of a blank, which is the same stack with a layer of HfO₂, less this stack's.", "check_against_measurements": "This method missed its check: for six elements, differences between mean shifts were 0.32 V off, where 0.25 was allowed and predicting no change gives 0.44. That supports a large change's direction, and not its size. The other quantities are unchecked. No measured shift was compared for Mo.", "limits": "There is no silicon channel, gate metal or fixed charge, and the layer was put at the interface by hand. The potentials have no explicit long-range electrostatics. PET-MAD's energies favour large dipoles more than r²SCAN's do, so it probably exaggerates differences between layers. The slab's free faces can set its gap. The melt's height is fixed by an assumed volume for each oxide, which the added thickness mostly repeats.", "note": "This is one small glass. Its step scatters from glass to glass by 0.6 to 1.2 V, depending on the layer, so only the mean of many is a prediction. A state's shares are as the DFT code divides it among the atoms, and another division would give other shares.", "zero_of_the_shifts": "The blank only adds HfO₂ to HfO₂, which should shift nothing, yet its vacuum step lies 0.26 ± 0.05 V from that of the stack with no layer, for an unknown cause. So the zero of these shifts is unsure by about that much, and those from the blank were mostly more negative than the measured ones.", "threshold_shift_of_all_cells_V": {"mean": -0.332, "standard_error": 0.071, "cells": 123, "mean_from_the_stack_with_no_layer": -0.061}, "r2SCAN": {"vacuum_step_hafnia_less_silica_eV": -0.619, "slab_gap_eV": 2.725, "highest_filled_state_shares": {"O": 0.95, "Si": 0.0, "Hf": 0.05, "Ta": 0.0, "Mo": 0.0}, "lowest_empty_state_shares": {"O": 0.4, "Si": 0.01, "Hf": 0.01, "Ta": 0.19, "Mo": 0.4}, "threshold_shift_V": 0.072, "largest_force_left_eV_per_angstrom": 0.099, "dopants": {"Mo": {"effective_coordination_number": 3.6, "oxygen_bond_angstrom": 1.751, "share_of_its_oxygens_on_Si": 0.12, "share_of_its_oxygens_on_Hf": 0.12}, "Ta": {"effective_coordination_number": 4.78, "oxygen_bond_angstrom": 1.915, "share_of_its_oxygens_on_Si": 0.29, "share_of_its_oxygens_on_Hf": 0.57}}, "Si_O_Si_bridges": 43, "oxygens_on_one_Si": 10, "O_O_bonds": 0}, "structure_from_the_learned_potentials": {"cell_angstrom": [10.5, 10.5, 30.0], "elements": "O O Si Si O O O O O Si O O O Si Si Si O O Si O Si O O Si O Si O Si O O O O O O O Si Si O Si O Si Si Si O O O Si Si O Si O O O O Si O O Si O O O O O O Si O O O O O Si O Hf O O O O Hf Hf Hf O O O O O Hf O Hf O Hf O O O O Hf Hf O O Hf O O O Hf Hf Hf O O O O Hf O O Hf O O Hf Hf O O O O O O O O Hf O Hf O O O O Hf O O O Hf Hf O Hf O O Hf O O O Ta Ta O Ta O O O Ta Ta Ta O O O O O O O O O O O O O Mo Mo O O", "tags": "01011100010100111110101100111011011000000010000101000001101110110101001122121222111121212111222212121112122211222112112212211112111212212221121211111111111111111111111111111", "positions_angstrom": [[4.548, 9.423, 6.161], [1.945, 3.689, 9.707], [1.286, 8.733, 8.77], [0.674, 2.692, 9.556], [2.088, 0.496, 12.194], [3.526, 0.409, 9.961], [8.358, 1.677, 8.331], [8.595, 7.397, 7.624], [8.01, 4.345, 7.436], [4.818, 6.049, 10.071], [7.079, 8.586, 5.671], [9.875, 3.567, 9.167], [4.397, 6.359, 8.548], [4.321, 5.8, 7.051], [5.275, 8.587, 11.909], [2.716, 10.08, 11.055], [7.475, 6.989, 11.581], [9.206, 4.883, 18.875], [7.634, 5.614, 10.742], [0.946, 1.65, 8.313], [9.371, 7.29, 9.032], [2.76, 8.645, 8.082], [5.983, 1.268, 9.579], [1.413, 1.936, 12.311], [8.089, 6.135, 5.445], [7.242, 4.876, 6.092], [6.641, 9.383, 11.417], [4.418, 1.664, 9.563], [3.805, 9.235, 11.86], [6.336, 0.711, 5.189], [5.068, 7.402, 10.856], [0.695, 4.555, 14.014], [6.229, 2.314, 7.228], [5.47, 8.391, 13.527], [2.393, 3.238, 12.238], [0.662, 1.818, 6.702], [0.393, 9.435, 6.095], [3.767, 2.085, 8.163], [6.037, 2.273, 5.631], [2.039, 2.406, 6.126], [8.977, 3.139, 7.9], [6.831, 1.205, 8.229], [1.225, 5.958, 14.587], [0.237, 0.528, 5.796], [6.647, 10.227, 7.608], [4.456, 2.57, 5.49], [3.451, 2.866, 6.745], [7.997, 8.498, 11.336], [1.895, 8.942, 5.653], [3.056, 3.818, 10.884], [9.952, 2.892, 6.617], [6.951, 3.549, 5.119], [3.434, 4.455, 7.028], [9.718, 8.455, 5.502], [8.378, 7.651, 6.037], [4.332, 2.883, 10.592], [0.416, 2.021, 11.013], [3.227, 8.516, 6.508], [9.026, 8.727, 12.605], [3.633, 5.314, 10.903], [2.696, 5.833, 15.136], [3.613, 6.975, 6.181], [4.351, 0.609, 13.913], [6.38, 4.412, 14.108], [6.135, 9.835, 6.111], [8.861, 5.923, 9.74], [0.512, 7.299, 8.946], [7.945, 4.486, 11.846], [0.296, 9.447, 7.708], [5.799, 5.492, 6.485], [7.812, 4.615, 13.454], [1.526, 9.317, 10.256], [1.413, 0.186, 23.351], [5.248, 8.94, 22.872], [8.843, 9.035, 19.28], [0.045, 0.189, 24.824], [1.073, 9.0, 19.269], [9.25, 1.935, 24.451], [1.412, 7.186, 23.35], [9.25, 8.934, 24.454], [7.766, 0.035, 17.359], [6.655, 5.496, 19.441], [3.785, 5.584, 19.038], [0.046, 3.928, 16.543], [5.293, 7.188, 24.83], [7.621, 7.366, 19.441], [8.105, 0.185, 24.88], [5.02, 5.516, 20.719], [2.525, 1.936, 23.067], [10.349, 5.41, 20.771], [3.891, 3.746, 20.882], [6.899, 3.364, 17.882], [0.046, 7.188, 24.825], [8.105, 3.686, 24.878], [3.998, 8.934, 24.455], [6.662, 7.186, 23.356], [9.117, 7.049, 20.762], [10.498, 5.441, 22.867], [2.306, 0.175, 19.48], [7.773, 1.936, 23.068], [7.328, 0.364, 14.635], [9.09, 0.213, 21.051], [6.164, 4.028, 16.097], [1.413, 3.686, 23.35], [4.953, 8.955, 20.772], [8.104, 7.185, 24.881], [5.294, 0.187, 24.829], [7.774, 5.437, 23.067], [3.766, 0.255, 21.004], [4.927, 1.875, 20.731], [7.776, 8.935, 23.068], [5.294, 3.687, 24.83], [3.997, 5.435, 24.456], [8.73, 3.373, 13.989], [9.097, 3.756, 21.037], [3.998, 1.934, 24.457], [7.626, 0.107, 19.559], [6.364, 7.244, 21.235], [10.498, 8.94, 22.868], [5.247, 5.44, 22.873], [2.571, 3.987, 17.41], [0.045, 3.687, 24.823], [2.852, 3.686, 24.878], [8.546, 1.97, 19.362], [2.823, 0.42, 17.45], [10.183, 1.946, 20.788], [6.434, 3.462, 21.01], [6.662, 0.185, 23.357], [6.323, 8.9, 19.273], [1.208, 5.484, 19.308], [0.782, 1.899, 13.784], [2.853, 0.185, 24.879], [2.386, 7.326, 19.518], [10.498, 1.94, 22.865], [2.526, 8.936, 23.064], [1.146, 3.7, 21.219], [9.249, 5.435, 24.452], [6.661, 3.686, 23.356], [5.246, 1.941, 22.872], [2.359, 3.684, 19.459], [1.084, 0.192, 21.217], [2.852, 7.185, 24.877], [10.234, 8.96, 20.766], [2.525, 5.436, 23.066], [2.403, 7.155, 17.485], [9.316, 8.913, 15.369], [10.317, 3.086, 14.897], [7.698, 3.739, 19.525], [8.847, 8.553, 9.965], [3.302, 5.624, 17.0], [3.638, 2.034, 19.098], [9.655, 1.419, 15.827], [8.509, 6.111, 13.838], [4.545, 1.062, 17.428], [9.409, 5.548, 17.053], [9.579, 7.615, 14.015], [8.446, 7.042, 17.583], [3.854, 7.174, 20.999], [6.236, 5.246, 10.016], [5.159, 10.046, 16.371], [1.111, 7.224, 21.222], [5.143, 5.585, 16.578], [6.366, 0.217, 21.227], [4.882, 2.466, 16.261], [2.94, 8.994, 14.863], [8.072, 4.818, 16.112], [0.049, 6.496, 15.675], [1.075, 1.979, 19.315], [3.582, 9.004, 19.278], [4.497, 9.61, 14.67], [8.508, 0.049, 15.801], [0.823, 7.135, 13.476], [5.815, 1.08, 18.926]]}, "structure_after_r2SCAN": {"cell_angstrom": [10.5, 10.5, 30.0], "elements": "O O Si Si O O O O O Si O O O Si Si Si O O Si O Si O O Si O Si O Si O O O O O O O Si Si O Si O Si Si Si O O O Si Si O Si O O O O Si O O Si O O O O O O Si O O O O O Si O Hf O O O O Hf Hf Hf O O O O O Hf O Hf O Hf O O O O Hf Hf O O Hf O O O Hf Hf Hf O O O O Hf O O Hf O O Hf Hf O O O O O O O O Hf O Hf O O O O Hf O O O Hf Hf O Hf O O Hf O O O Ta Ta O Ta O O O Ta Ta Ta O O O O O O O O O O O O O Mo Mo O O", "tags": "01011100010100111110101100111011011000000010000101000001101110110101001122121222111121212111222212121112122211222112112212211112111212212221121211111111111111111111111111111", "positions_angstrom": [[4.548, 9.423, 6.161], [1.945, 3.683, 9.706], [1.286, 8.733, 8.77], [0.671, 2.696, 9.556], [1.997, 0.507, 12.252], [3.443, 0.52, 10.019], [8.358, 1.677, 8.331], [8.595, 7.397, 7.624], [8.01, 4.345, 7.436], [4.792, 6.092, 10.098], [7.079, 8.586, 5.671], [9.876, 3.575, 9.158], [4.397, 6.359, 8.548], [4.321, 5.8, 7.051], [5.251, 8.653, 11.956], [2.664, 10.135, 11.092], [7.453, 7.036, 11.608], [9.109, 4.995, 19.07], [7.605, 5.642, 10.811], [0.946, 1.65, 8.313], [9.36, 7.283, 9.053], [2.76, 8.645, 8.082], [5.963, 1.27, 9.57], [1.351, 1.971, 12.344], [8.089, 6.135, 5.445], [7.242, 4.876, 6.092], [6.615, 9.415, 11.394], [4.407, 1.705, 9.581], [3.793, 9.317, 11.864], [6.336, 0.711, 5.189], [5.015, 7.425, 10.938], [0.683, 4.652, 14.2], [6.229, 2.314, 7.228], [5.472, 8.567, 13.581], [2.37, 3.246, 12.24], [0.662, 1.818, 6.702], [0.393, 9.435, 6.095], [3.767, 2.085, 8.163], [6.037, 2.273, 5.631], [2.039, 2.406, 6.126], [8.977, 3.139, 7.9], [6.831, 1.205, 8.229], [1.107, 6.088, 14.802], [0.237, 0.528, 5.796], [6.647, 10.227, 7.608], [4.456, 2.57, 5.49], [3.451, 2.866, 6.745], [7.981, 8.539, 11.357], [1.895, 8.942, 5.653], [3.042, 3.839, 10.896], [9.952, 2.892, 6.617], [6.951, 3.549, 5.119], [3.434, 4.455, 7.028], [9.718, 8.455, 5.502], [8.378, 7.651, 6.037], [4.347, 2.945, 10.586], [0.396, 2.036, 11.008], [3.227, 8.516, 6.508], [8.962, 8.79, 12.652], [3.59, 5.346, 10.898], [2.554, 6.019, 15.415], [3.613, 6.975, 6.181], [4.345, 0.786, 13.966], [6.275, 4.483, 14.256], [6.135, 9.835, 6.111], [8.836, 5.929, 9.79], [0.512, 7.299, 8.946], [7.854, 4.551, 11.976], [0.296, 9.447, 7.708], [5.799, 5.492, 6.485], [7.7, 4.709, 13.592], [1.522, 9.333, 10.253], [1.261, 0.353, 23.632], [5.096, 9.107, 23.153], [8.719, 9.199, 19.562], [-0.107, 0.356, 25.105], [0.955, 9.159, 19.56], [9.098, 2.102, 24.733], [1.26, 7.353, 23.631], [9.098, 9.101, 24.735], [7.747, 0.188, 17.587], [6.556, 5.653, 19.722], [3.718, 5.767, 19.275], [-0.196, 4.031, 16.671], [5.141, 7.356, 25.111], [7.501, 7.533, 19.7], [7.953, 0.352, 25.161], [4.9, 5.676, 20.987], [2.373, 2.103, 23.349], [10.215, 5.566, 21.054], [3.752, 3.921, 21.156], [6.82, 3.561, 18.062], [-0.106, 7.356, 25.106], [7.953, 3.853, 25.16], [3.846, 9.101, 24.736], [6.51, 7.353, 23.637], [8.99, 7.195, 21.014], [10.346, 5.608, 23.148], [2.185, 0.328, 19.756], [7.621, 2.103, 23.349], [7.19, 0.557, 14.902], [8.948, 0.377, 21.334], [6.022, 4.173, 16.271], [1.261, 3.853, 23.632], [4.834, 9.112, 21.051], [7.952, 7.352, 25.162], [5.142, 0.355, 25.11], [7.622, 5.604, 23.348], [3.634, 0.426, 21.268], [4.802, 2.04, 20.994], [7.624, 9.102, 23.349], [5.142, 3.855, 25.111], [3.845, 5.602, 24.737], [8.66, 3.525, 14.19], [8.946, 3.938, 21.285], [3.846, 2.102, 24.738], [7.504, 0.272, 19.826], [6.231, 7.414, 21.498], [10.346, 9.107, 23.149], [5.095, 5.608, 23.154], [2.367, 4.171, 17.687], [-0.107, 3.854, 25.104], [2.7, 3.854, 25.16], [8.425, 2.126, 19.626], [2.71, 0.566, 17.716], [10.044, 2.107, 21.067], [6.301, 3.602, 21.235], [6.51, 0.352, 23.638], [6.201, 9.063, 19.541], [1.12, 5.634, 19.638], [0.649, 2.011, 13.776], [2.701, 0.352, 25.16], [2.258, 7.488, 19.805], [10.346, 2.108, 23.147], [2.374, 9.103, 23.345], [0.996, 3.84, 21.495], [9.097, 5.603, 24.734], [6.509, 3.853, 23.637], [5.094, 2.108, 23.153], [2.22, 3.818, 19.742], [0.943, 0.363, 21.488], [2.7, 7.352, 25.159], [10.105, 9.124, 21.05], [2.373, 5.603, 23.347], [2.219, 7.293, 17.775], [9.097, 8.994, 15.463], [10.265, 3.177, 15.021], [7.577, 3.897, 19.746], [8.845, 8.551, 9.986], [3.155, 5.78, 17.29], [3.529, 2.207, 19.351], [9.663, 1.442, 15.907], [8.385, 6.212, 13.922], [4.432, 1.199, 17.672], [9.245, 5.693, 17.252], [9.459, 7.706, 14.118], [8.364, 7.205, 17.857], [3.722, 7.319, 21.281], [6.215, 5.292, 10.062], [5.07, 10.26, 16.504], [0.972, 7.4, 21.502], [4.986, 5.701, 16.767], [6.229, 0.383, 21.49], [4.72, 2.628, 16.524], [2.968, 9.196, 14.93], [7.86, 5.109, 16.281], [-0.128, 6.601, 15.826], [0.947, 2.13, 19.59], [3.47, 9.157, 19.555], [4.525, 9.812, 14.759], [8.423, 0.162, 15.995], [0.725, 7.239, 13.656], [5.708, 1.245, 19.16]]}, "run_times": ["melt and quench of 2 cells with the learned potential PET-MAD, 64 runs (173 atoms): 2,261 to 5,002 s each on 4 vCPUs (AMD EPYC, Intel Xeon).", "r²SCAN relaxation, 128 runs (173 atoms): 143 to 1,154 s each on 16 vCPUs (AMD EPYC, Intel Xeon).", "HSE06 single point, 4 runs (173 atoms): 465 to 1,065 s each on 16 vCPUs (AMD EPYC, Intel Xeon)."]}